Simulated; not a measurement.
{"formula": "C3H10CdCl3N", "space_group": "Pnma", "property": "orbital make-up of the electronic states", "method": {"name": "r²SCAN+rVV10, with Löwdin's projections of the states", "program": "our DFT code", "known_error": "In our tests on 61 crystals, our DFT code and VASP agreed within 0.05 eV on a centre and 1 point on a share nine times in ten, but another choice of orbitals often changes a share by 10 to 60% of itself, and typically moves a centre by 0.1 eV, or by 0.3 for an early metal's d and 0.7 for a metal's p."}, "notes": ["Our DFT code projects the states on free atoms' orbitals, made orthogonal by Löwdin's method, and our own script averages over energy, so counts and shares are approximate.", "A shell's centre is the mean energy of the middle 80% of its filled states, over all its element's atoms, and its marks are the means around their 10% and 90% points. Its count includes its share of the bonds, so a formally empty shell has one too.", "What a shell has below the lowest energy that is counted, as in the 2s bands of N, O and F, is left out, so its count can be short.", "In our tests against measurement (in arXiv:1505.05245 and arXiv:2007.11150), r²SCAN put the d states of Zn and Cd 1.6 to 3.2 eV too high.", "Energies are from the valence-band top, and states are counted down to −12 eV, or −17 for Cd 4d. A shell may have gaps between its marks, so its centre is a mean and needn't be a level. Weight in a distant band can pull a mark far out, and the centre too.", "The shares of the highest filled and the lowest empty state are means over any states that are degenerate with them. Those within 0.3 eV can differ, since a flatter band nearby can outweigh that state.", "The remaining notes are on the crystal's structure and ground state.", "The gap in r²SCAN+rVV10 is typically 20 to 30% too narrow, by our tests."], "caution": "Some of these results are doubtful; see the notes after them.", "values": {"filled_shells": {"N 2p": {"electrons_per_atom": 2.9, "centre_eV": -5.98, "lower_mark_eV": -9.5, "upper_mark_eV": -3.0}, "H 1s": {"electrons_per_atom": 0.6, "centre_eV": -4.49, "lower_mark_eV": -9.1, "upper_mark_eV": -3.1}, "Cd 4d": {"electrons_per_atom": 10.0, "centre_eV": -6.26, "lower_mark_eV": -6.5, "upper_mark_eV": -5.7}, "C 2p": {"electrons_per_atom": 3.1, "centre_eV": -4.23, "lower_mark_eV": -6.8, "upper_mark_eV": -3.0}, "Cl 3p": {"electrons_per_atom": 5.7, "centre_eV": -0.92, "lower_mark_eV": -2.7, "upper_mark_eV": -0.2}}, "shares_within_0.3_eV_of_the_valence_band_top_percent": {"Cl 3p": 93, "Cd 4d": 4, "C 2p": 1, "the rest": 1}, "shares_within_0.3_eV_of_the_conduction_band_bottom_percent": {"Cl 3p": 21, "H 1s": 7, "C 2p": 1, "the rest": 70}, "shares_of_the_highest_filled_state_percent": {"Cl 3p": 91, "Cd 4d": 6, "C 2p": 1, "N 2p": 1, "the rest": 1}, "shares_of_the_lowest_empty_state_percent": {"Cl 3p": 18, "H 1s": 10, "C 2p": 1, "N 2p": 1, "the rest": 70}}, "structure": {"cell": {"a": 14.145, "b": 6.646, "c": 8.806}, "sites": [["N", "4c", 0.1964, 0.25, 0.4792], ["H", "4c", 0.1643, 0.25, 0.2463], ["H", "4c", 0.2572, 0.25, 0.5451], ["H", "8d", 0.0808, 0.0583, 0.4423], ["H", "8d", 0.1204, 0.0734, 0.6352], ["H", "8d", 0.1875, 0.5644, 0.4974], ["H", "8d", 0.2307, 0.6158, 0.7982], ["Cd", "4a", 0, 0, 0], ["C", "4c", 0.227, 0.25, 0.3177], ["C", "8d", 0.142, 0.0651, 0.5169], ["Cl", "4c", 0.1385, 0.25, 0.9221], ["Cl", "4c", 0.3912, 0.25, 0.6617], ["Cl", "4c", 0.472, 0.25, 0.2762]], "relaxed_in": "r²SCAN+rVV10", "starting_structure": "a calculated one from the Materials Project"}, "ground_state": {"method": "r²SCAN+rVV10", "program": "our DFT code", "energy_above_hull_meV_per_atom": 73, "magnetic_order": "none"}, "notes_on_the_results": {"notes": ["The rest of the states lies in shells that aren't named, such as most elements' outer s, or in no orbital, as between the atoms. At the conduction-band bottom it is so large that the named shells are a poor description. Most metals' empty p shells aren't projected on, so their neighbours' counts and shares take in part of that weight."]}, "run_times": {"this_property": ["Our DFT code, r²SCAN+rVV10 single point with density of states (72 atoms, 36 k-points, 252-point k-mesh for the density of states): 1.8 min on 16 vCPUs (AMD EPYC)."]}}